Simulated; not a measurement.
{"formula": "KAsF6", "space_group": "R-3", "property": "Bader charges", "method": {"name": "r²SCAN, with Bader's analysis of the density", "program": "our DFT code", "known_error": "In our tests on over 100 crystals, our DFT code's and VASP's mean charges of an element differed by 0.01 e in the median, and by about 0.3 e at most, in perchlorates, where our DFT code's match a calculation with all the electrons."}, "notes": ["A Bader charge is not an oxidation state: in a salt it's usually smaller, and in an alloy it also counts how the atoms share the space.", "Our own script averages the atoms' charges, and gives any maximum of the density on a bond between two like atoms of a non-metal or metalloid to those atoms.", "The remaining notes are on the crystal's structure and ground state.", "The gap of a halide in r²SCAN is typically 25 to 35% too narrow, by our tests."], "structure": {"cell": {"a": 7.303, "c": 7.17}, "sites": [["K", "3a", 0, 0, 0], ["As", "3b", 0, 0, 0.5], ["F", "18f", 0.0682, 0.2181, 0.6421]], "relaxed_in": "r²SCAN", "starting_structure": "a measured one from the Crystallography Open Database"}, "values": {"mean_charges_e": {"K": 0.93, "As": 3.27, "F": -0.7}, "mean_basin_volumes_Å3": {"K": 19.3, "As": 5.0, "F": 14.3}}, "ground_state": {"method": "r²SCAN", "program": "our DFT code", "energy_above_hull_meV_per_atom": 0, "magnetic_order": "none"}, "run_times": {"this_property": ["Our DFT code, r²SCAN single point with Bader charges (8 atoms, 325 k-points): 9 s on 4 vCPUs (AMD EPYC)."]}}